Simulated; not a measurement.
{"formula": "Mn3CrSe6", "space_group": "R-3", "property": "plasma frequency and Fermi velocity", "method": {"name": "r²SCAN", "program": "The DFT code and BoltzTraP2 26.3.1", "known_error": "In our tests on 28 metals, its plasma frequencies missed the measured ones by 13% in the median and were mostly too high, most of all in the magnets Fe and FeSn, at 1.7 and 2.6 times the measured."}, "notes": ["BoltzTraP2 interpolated the bands from 1342 irreducible k-points. The sums over the Fermi surface are at 300 K, without spin–orbit coupling. The plasma frequency is Drude's, unscreened. All electrons are taken to have one mean free path λ, which isn't calculated. Correlations that make electrons heavier are left out.", "These are the figures of the magnetic order that is given, and can change much with that order.", "The remaining notes are on the crystal's structure and ground state.", "Without a U, r²SCAN can turn an insulating sulfide or selenide with moments into a metal, as r²SCAN did GaV₄S₈ in our tests, though most such metals had no gap in HSE06 either.", "r²SCAN can give a metal moments that are too large, or that the real one lacks, and can choose the wrong order."], "caution": "The crystal's structure or ground state is in some doubt; see the notes after the results.", "structure": {"cell": {"a": 6.409, "c": 17.777}, "sites": [["Mn", "3a", 0, 0, 0], ["Mn", "6c", 0, 0, 0.325], ["Cr", "3b", 0, 0, 0.5], ["Se", "18f", 0.004, 0.3238, 0.5855]], "relaxed_in": "r²SCAN", "starting_structure": "a calculated one from the Alexandria database"}, "values": {"plasma_frequency_eV": 1.9, "rms_fermi_velocity_1e5_m_per_s": 2.92, "resistivity_times_mean_free_path_1e-16_ohm_m2": 43.4, "lowest_plasma_frequency_eV": 1.74, "highest_plasma_frequency_eV": 2.19, "resistivity_times_mean_free_path_along_best_axis_1e-16_ohm_m2": 33.3, "resistivity_times_mean_free_path_along_worst_axis_1e-16_ohm_m2": 51.1, "spin_polarisation_of_current_percent": 100}, "ground_state": {"method": "r²SCAN", "program": "dft", "energy_above_hull_meV_per_atom": 42, "magnetic_order": "ferromagnetic"}, "notes_on_the_results": {"notes": ["The plasma frequency is 1.74 eV in the ab plane and 2.19 along c, with a root mean square of 1.90.", "The resistivity times λ is 51.1 × 10⁻¹⁶ Ω m² in the ab plane and 33.3 along c, with a harmonic mean of 43.4.", "The mean plasma frequency is 1.90 eV for the majority spin and 0.00 eV for the minority spin, which add in squares. In these sums the two spins have 0.34 and 0.00 states per eV and atom. With one relaxation time, the current's spin polarisation is 100%, in favour of the majority spin.", "The remaining notes are on the crystal's structure and ground state.", "The Mn ions lie on a symmetry axis and, by a rough count from the net moment, may have their d level partly filled, and no run started from a Jahn–Teller distortion that alternates from ion to ion. So r²SCAN could have missed a gap that needs such a distortion, or an order of the orbitals or charges."]}, "run_times": {"this_property": ["r²SCAN single point with band energies, 9 runs (10 atoms, 448 k-points, spin-polarised): from 25 s (bands at 74 k-points) to 60 s (bands at 320 k-points) on 16 vCPUs (AMD EPYC), summing to 6.7 min.", "BoltzTraP2, band interpolation and Boltzmann transport, 4 runs (10 atoms, 8 bands): from 4 s (74 irreducible k-points) to 10 s (1,342 irreducible k-points) on 4 vCPUs (AMD EPYC), summing to 24 s.", "Together these used 1.8 vCPU-hours."]}}